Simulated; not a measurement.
{"formula": "Al2VS4", "space_group": "C2/m", "property": "band gap", "method": {"name": "HSE06, without phonons or spin–orbit coupling", "program": "dft", "known_error": "In our tests on 44 magnetic insulators of 3d metals, HSE06 missed the measured gap, mostly an edge of absorption, by 0.7 eV on average, and was usually too wide."}, "notes": ["Whether the gap is direct is judged in the zone of the magnetic cell, which is twice as large as the crystal's primitive cell and folds its bands.", "HSE06 can open a false gap in a magnetic chalcogenide, pnictide or intermetallic compound of V, Cr, Fe, Co or Ni that is really a metal, or make a real gap far too wide: in one of our tests three times the measured one.", "Excitations within a partly filled d shell can absorb light far below this gap.", "The remaining notes are on the crystal's structure and ground state.", "r²SCAN can choose the wrong magnetic order, or give one to a crystal that really has none."], "structure": {"cell": {"a": 12.781, "b": 3.494, "c": 6.019, "beta": 116.02}, "sites": [["Al", "4i", 0.2664, 0, 0.2846], ["V", "2a", 0, 0, 0], ["S", "4i", 0.1273, 0, 0.4543], ["S", "4i", 0.3604, 0, 0.0177]], "relaxed_in": "r²SCAN", "starting_structure": "a calculated one from the Alexandria database"}, "values": {"band_gap_eV": 2.69, "gap_type": "indirect", "least_direct_gap_eV": 3.05}, "ground_state": {"method": "r²SCAN", "program": "dft", "energy_above_hull_meV_per_atom": 20, "band_gap_eV": 1.66, "magnetic_order": "antiferromagnetic"}, "run_times": {"this_property": ["HSE06 single point with band energies (14 atoms, 36 k-points, bands at 11 k-points, spin-polarised): 28 s on 16 vCPUs (AMD EPYC)."]}}